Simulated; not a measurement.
{"formula": "TlBaVS4", "space_group": "P2_1/m", "property": "relaxed structure and formation energy", "method": {"name": "r²SCAN+rVV10", "program": "our DFT code"}, "notes": ["A learned potential took the relaxation's first steps, and DFT finished it. No distortion of lower symmetry was looked for, except any that an order of spins or orbitals brings, so the crystal may be unstable against one.", "The values with spin–orbit coupling rest on a further run, with no atom moved. All the others leave it out. In our tests on six compounds, our DFT code and VASP differed by 0.01 eV per atom on average in the coupling's effect on the formation energy.", "The hull is built from a list of measured and predicted phases of these elements, in the same method. Most of those were relaxed by a learned potential and then loosely by DFT, which in a few left the potential's cell as it was.", "In our tests the cohesive energies of 22 transition metals missed by 0.4 eV per atom on average, and a compound carries its elements' errors in proportion.", "Without spin–orbit coupling, which lowers free atoms of Tl, Pb, Bi and Po, the cohesive energy is too high.", "A label such as S1 counts that element's sites, in the structure's order.", "Our list of phases has no other structure of this formula, so none was compared.", "The gap in r²SCAN+rVV10 is typically 20 to 30% too narrow, by our tests."], "values": {"formation_energy_eV_per_atom": -1.34, "energy_above_hull_meV_per_atom": 0, "cohesive_energy_eV_per_atom": 4.46, "band_gap_eV": 1.75, "gap_is_direct": false, "least_direct_gap_eV": 1.88, "density_g_per_cm3": 4.55, "volume_Å3_per_atom": 27.17, "magnetic_order": "none", "formation_energy_with_spin_orbit_eV_per_atom": -1.316, "band_gap_with_spin_orbit_eV": 1.74, "least_direct_gap_with_spin_orbit_eV": 1.87, "dimensions_of_bonding": 3, "is_polar": false, "nearest_neighbours_Å": {"V–S": 2.13, "Ba–S": 3.12, "Tl–S": 3.22}, "neighbours": {"Tl": "8 S at 3.22 to 3.57 Å", "Ba": "9 S at 3.12 to 3.60 Å and 1 V at 3.59 Å", "V": "4 S (3 at 2.13 and 1 at 2.17 Å) [VS₄ tetrahedron, angles 105 to 112°]", "S1": "1 V at 2.17 Å, 4 Ba (1 at 3.19, 2 at 3.43 and 1 at 3.60 Å) and 1 Tl at 3.57 Å", "S2": "1 V at 2.13 Å, 1 Ba at 3.12 Å and 3 Tl (1 at 3.26 and 2 at 3.44 Å)", "S3": "1 V at 2.13 Å, 2 Ba at 3.20 and 3.38 Å and 2 Tl at 3.22 and 3.31 Å"}, "shortest_distances_of_other_pairs_Å": {"Tl–V": 3.78}, "lowest_mixture_of_other_formulas": [{"formula": "Ba3V2S8", "space_group": "R-3m", "share_of_atoms": 0.619, "formation_energy_eV_per_atom": -1.718, "structure_is_from": "OQMD"}, {"formula": "Tl3VS4", "space_group": "I-43m", "share_of_atoms": 0.381, "formation_energy_eV_per_atom": -0.722, "structure_is_from": "the Materials Project"}], "energy_above_that_mixture_meV_per_atom": -1}, "structure": {"cell": {"a": 6.699, "b": 6.687, "c": 8.938, "beta": 108.2}, "sites": [["Tl", "2e", 0.1961, 0.25, 0.425], ["Ba", "2e", 0.2774, 0.25, 0.9676], ["V", "2e", 0.682, 0.25, 0.7819], ["S", "2e", 0.8363, 0.25, 0.0347], ["S", "2e", 0.9023, 0.25, 0.6544], ["S", "4f", 0.5205, 0.0034, 0.2785]], "relaxed_in": "r²SCAN+rVV10", "before_relaxation": {"source": "a calculated one from the Alexandria database", "space_group": "P2_1/m", "cell": {"a": 7.102, "b": 6.745, "c": 9.009, "beta": 105.95}, "sites": [["Tl", "2e", 0.2425, 0.25, 0.4453], ["Ba", "2e", 0.263, 0.25, 0.9532], ["V", "2e", 0.7006, 0.25, 0.7961], ["S", "2e", 0.8531, 0.25, 0.04], ["S", "2e", 0.8995, 0.25, 0.6553], ["S", "4f", 0.4925, 0.0033, 0.2567]]}}, "notes_on_the_results": {"notes": ["Through its 8 S, Tl shares faces with 2 Ba, edges with 4 Tl, 2 Ba and 3 V, and corners with 2 Tl, 5 Ba and 2 V. Through its 9 S, Ba shares faces with 2 Tl, 2 Ba and 1 V, edges with 2 Tl, 2 Ba and 3 V, and corners with 5 Tl and 4 Ba. Through its 4 S, V shares a face with 1 Ba, edges with 3 Tl and 3 Ba, and corners with 2 Tl.", "The formation energy is relative to hcp Tl, bcc Ba, bcc V and orthorhombic S₈.", "No moments survive from a start with parallel spins.", "The band gap is indirect, from the zone-boundary point k = (0.5, 0, 0) to Γ. The least direct gap lies at a point near k = (0.16, 0, 0.03). Here k is in the reciprocal axes of the conventional cell."], "on_the_method": {"known_error": "On compounds with a large volume per atom in our tests, it missed measured formation enthalpies by 0.06 eV per atom and volumes by 1.7% on average. Its competing phases and elements may have used any of our builds. Put on one zero, their energies agreed within 0.13 meV per atom in nine of ten, but about one magnetic run in fifty ended in another state."}}, "run_times": {"relaxation_and_ground_state": ["The learned potential PET-OMat, first guess at the structure, which DFT may not use (14 atoms): 17 s on 4 vCPUs (Intel Xeon).", "Our DFT code, r²SCAN+rVV10 single point, 2 runs (14 atoms): 12 s (3×3×3 k-mesh) and 26 s (24 k-points, spin-polarised) on 4 vCPUs (Intel Xeon).", "Our DFT code, r²SCAN+rVV10 relaxation, 3 runs (14 atoms): from 8 s (24 k-points, 2 steps) to 13 s (24 k-points, 8 steps) on 16 vCPUs (Intel Xeon), summing to 32 s.", "Our DFT code, r²SCAN+rVV10 single point with band energies, 3 runs (14 atoms, 24 k-points): from 9 s (bands at 30 k-points) to 17 s (bands at 84 k-points) on 16 vCPUs (Intel Xeon), summing to 35 s.", "Our DFT code, r²SCAN+rVV10 single point with band energies (14 atoms, 24 k-points, bands at 10 k-points): 13 s on 4 vCPUs (Intel Xeon).", "Our DFT code, r²SCAN+rVV10+SOC single point with band energies (14 atoms, 3×3×3 k-mesh, bands at 15 k-points): 44 s on 16 vCPUs (Intel Xeon).", "Together these used 34 vCPU-minutes."]}}